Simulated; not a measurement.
{"formula": "V2CrIrN", "space_group": "P4/mmm", "property": "magnetic ground state among collinear orders", "method": {"name": "r²SCAN", "program": "dft", "known_error": "On metals of V to Ni other than oxides and halides in our tests, it told rightly whether a magnet has a net moment or is an antiferromagnet in 82 of 96, made strong magnets' net moments 14% too large on average, and gave moments to 13 of 22 that have no magnetic order. Its competing phases and elements may have used any of our builds. Put on one zero, their energies agreed within 0.13 meV per atom in nine of ten, but about one magnetic run in fifty ended in another state."}, "notes": ["The moments are spins alone, and a site's is that within a sphere whose radius is about 0.4 of its atom's shortest bond.", "The values with spin–orbit coupling rest on a further run, with no atom moved and the spins started along c. All the others leave it out.", "Moments that are too large can reverse the polarisation's sign, as they do in iron.", "In our tests r²SCAN made most magnetic metals' net moments too large, a few by over half. A weak moment can be several times too large, and even a large one may not be real.", "r²SCAN puts the magnetic metals Cr, Fe and Co too low in energy beside many of their compounds, so this crystal's energy above the hull may be too high."], "caution": "Some of these results are doubtful; see the notes after them.", "structure": {"cell": {"a": 3.903, "c": 3.861}, "sites": [["V", "2e", 0, 0.5, 0.5], ["Cr", "1a", 0, 0, 0], ["Ir", "1c", 0.5, 0.5, 0], ["N", "1b", 0, 0, 0.5]], "relaxed_in": "r²SCAN", "starting_structure": "a calculated one from the Alexandria database"}, "values": {"magnetic_order": "ferrimagnetic", "kind_of_order_is_decided_in_this_method": false, "net_moment_μB_per_formula_unit": 0.19, "magnetisation_T": 0.037, "site_moments_μB": {"V": [0.64, 0.07, -0.56], "Cr": [1.84, -1.75]}, "spin_polarisation_at_fermi_level_percent": -2, "with_spin_orbit": {"sizes_of_spin_moments_μB": {"V": {"from": 0.07, "to": 0.65}, "Cr": 1.79}, "net_spin_moment_μB_per_formula_unit": 0.21}, "without_it_on_the_same_k_points": {"sizes_of_spin_moments_μB": {"V": {"from": 0.06, "to": 0.66}, "Cr": 1.79}, "net_spin_moment_μB_per_formula_unit": 0.18}, "list_of_orders": [{"order": "parallel spins on Cr with V opposed", "energy_meV_per_magnetic_atom": 0}, {"order": "spins opposed in all of the Cr–Cr pairs at 3.88 Å and half at 3.90 Å", "energy_meV_per_magnetic_atom": 7.5}, {"order": "the ground state's order (spins opposed in all of the Cr–Cr pairs at 3.88 Å and 3/4 at 3.90 Å)", "energy_meV_per_magnetic_atom": 10.7}, {"order": "spins opposed in all of the Cr–Cr pairs at 3.88 Å and all at 3.90 Å", "energy_meV_per_magnetic_atom": 17.9}]}, "ground_state": {"method": "r²SCAN", "program": "dft", "energy_above_hull_meV_per_atom": 102}, "notes_on_the_results": {"notes": ["By their coarse meshes of k-points, the list's energies can be several meV off.", "The polarisation is averaged over about 0.1 eV, and is negative since it favours the minority spin.", "The magnetic order is undecided, since the lowest states are too close to rank with confidence. One of them has a net moment of 1.1 μB per formula unit, and the values are for another. Spins are opposed in half of the Cr–V pairs at 2.75 Å and in all of the Cr–Cr pairs at 3.86 Å. The pairs that N bridges at over 140° are Cr–N–Cr at 3.86 Å (180°), all opposed; and V–N–V at 3.90 Å (180°), all opposed.", "This is the lowest state found from 13 collinear starts. The list's distances and energies, per magnetic atom, are from rougher runs with fewer k-points, on the structure relaxed from parallel spins. With the two compared states relaxed and with the full k-points, this state lies 2.7 meV per magnetic atom below the state whose large Cr spins are parallel. The list leaves out further states, from +36 up. The atoms that count as magnetic here are half of the V and all of the Cr.", "In its magnetic order, a distortion shifts atoms by up to 0.09 Å, which is averaged out in the structure that is given."]}}